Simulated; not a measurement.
{"formula": "Ca3Zn2Ga", "space_group": "P4/mmm", "property": "electric field gradients and quadrupole couplings", "method": {"name": "r²SCAN", "program": "dft", "known_error": "In our tests on 74 crystals, 83 quadrupole couplings of various elements lay typically 10% from the measured ones, and within 25% four times in five, though small ones can be far off."}, "notes": ["The gradients are for atoms at rest. Vzz is the tensor's principal value of largest size. A coupling is the size of eQVzz/h, for the isotope's tabulated quadrupole moment Q (Stone, IAEA, INDC(NDS)-0833, 2021). A site's number counts its element's sites in the structure's order."], "caution": "Some of these results are doubtful; see the notes after them.", "structure": {"cell": {"a": 3.655, "c": 10.944}, "sites": [["Ca", "1a", 0, 0, 0], ["Ca", "2g", 0, 0, 0.3335], ["Zn", "2h", 0.5, 0.5, 0.1689], ["Ga", "1d", 0.5, 0.5, 0.5]], "relaxed_in": "r²SCAN", "starting_structure": "a calculated one from the Alexandria database"}, "values": {"sites": {"Ca1": {"Vzz_1e21_V_per_m2": -0.56, "asymmetry": 0.0, "isotope": "43Ca", "quadrupole_coupling_size_MHz": 0.551, "highest_NQR_line_MHz": 0.118}, "Ca2": {"Vzz_1e21_V_per_m2": null}, "Zn": {"Vzz_1e21_V_per_m2": 1.15, "asymmetry": 0.0, "isotope": "67Zn", "quadrupole_coupling_size_MHz": 3.38, "highest_NQR_line_MHz": 1.01}, "Ga": {"Vzz_1e21_V_per_m2": -2.8, "asymmetry": 0.0, "Vzz_axis": "along c", "isotope": "69Ga", "quadrupole_coupling_size_MHz": 11.6, "highest_NQR_line_MHz": 5.79}}}, "ground_state": {"method": "r²SCAN", "program": "dft", "energy_above_hull_meV_per_atom": 45, "magnetic_order": "none"}, "notes_on_the_results": {"notes": ["In 10²¹ V/m², Vzz comes out as +0.15 (asymmetry 0.00) at Ca2. That isn't given as a value, since it changes much with the k-points.", "By Löwdin's projections, Ga's p orbital along the axis of Vzz holds 1.00 electrons, and the two across it 0.77 each on average. These counts move charge from anions to cations, so they compare only between sites with like neighbours, and to about 0.03 electron. In our tests such counts followed large changes of a gradient, but not always those of about 10%.", "At Ca1 and Zn, a coarser mesh of k-points may change the gradient by up to a quarter, or by 0.04 × 10²¹ V/m² where it is small.", "The remaining notes are on the crystal's structure and ground state.", "Another structure of this formula, one from Alexandria in space group P-3m1, lies 11 meV per atom below the crystal."]}, "run_times": {"this_property": ["r²SCAN single point with electric field gradients (6 atoms, 2,560 k-points): 7 s on 16 vCPUs (AMD EPYC).", "r²SCAN single point with electric field gradients (6 atoms, 1,296 k-points): 14 s on 4 vCPUs (AMD EPYC).", "r²SCAN single point (6 atoms, 588 k-points): 10 s on 4 vCPUs (AMD EPYC).", "Together these used 3.5 vCPU-minutes."]}}